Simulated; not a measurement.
{"layers_of": "F", "formula": "F", "series": "Only the coverage changes.", "face": "C49-TiSi₂(021)", "about": "Part of a network of reactions for the thermal atomic layer deposition of TiSi2 on itself. The slab was cut from the crystal at rev-vdW-DF2's lattice (a = 3.537, b = 13.585, c = 3.572 Å), and is 8.6 Å thick, with its lowest 56% of atoms held and Si outermost. In rev-vdW-DF2 it had the lowest surface energy, by only 0.1%, of 34 endings of 9 low-index faces that aren't polar, each in its smallest cell, at chemical potentials midway between those of the film's equilibria with its two neighbouring solids. In rev-vdW-DF2's tests of this slab with Cl, CO and an adatom, a finer k-mesh than the energies' moved an energy of adsorption by up to 0.010 eV (0.7%), a wider cell (where the site was the same) by 0.01 eV (0.8%), and more held layers by 0.04 eV (3.3%), where the percentages are of those energies' mean size. By rev-vdW-DF2's static energies this ending would take up more Si even at the film's Si-poor limit, so a lone fragment here binds to a face that would probably be partly covered. The solid TiSi2 of a cycle's reactions is the usual form, against which this one's static energy is -0.015 eV an atom in rev-vdW-DF2. The film is taken to be this form of the crystal, though it may grow in another, or be amorphous.", "method": "Plane-wave PAW DFT in our DFT code. rev-vdW-DF2 made the structures and vibrations, from starts that learned potentials proposed, and r²SCAN+rVV10, optB88-vdW and RPBE are single points on those structures. optB88-vdW is close kin to rev-vdW-DF2, so their agreement shows little. RPBE has no dispersion, so it binds large fragments too weakly, to the slab and to each other. A star marks what is adsorbed. Energies are electronic, with no zero-point energy unless they say so. PET-MAD ran with D3 dispersion. The slab is Ti30Si60, with its lowest 50 atoms held, in a cell of 1.36 nm² by 25 Å, with a dipole correction. Its k-mesh is 2×2 shifted for structures and 3×3 for energies, which are extrapolated from a Gaussian smearing of 0.2 eV. Each energy had a search for lower electronic states. rev-vdW-DF2's also tested for a magnet, and the other methods have spin only where it found one. Each layer is the lowest that was found with every copy whole and touching the slab, and with no atom of the slab over about 1.8 Å from its site. It has to repeat with the cell, so an order that doesn't fit is missed. Copies may not come within bonding distance, of about 1.25 single bonds, except by metal, Si or B atoms, or as bare P. Nothing here tests a layer against breaking up, or against a compound of the film.", "known_errors": ["Against 9 binding energies of H, O and small molecules on Ru, Rh and Ir, derived from measurements, the mean absolute error was 0.33 eV (29% of the mean size) in rev-vdW-DF2, 0.49 (43%) in r²SCAN+rVV10, 0.33 (29%) in optB88-vdW and 0.29 (25%) in RPBE. In rev-vdW-DF2, all of them were too strong. RPBE's error is mostly that of NH₃ and two alkanes, which it binds too weakly or not at all. In rev-vdW-DF2, 7 differences between them of over 0.2 eV (0.61 on average) were 25% off, and 100% had the right sign. So rev-vdW-DF2 missed our pass mark (0.2 eV and 25%, with differences under 50% off and 85% right in sign). Trends between faces are barely tested. No measured case had a halogen, a precursor or a large ligand, or was on Mo or a compound.", "Against the 7 densest layers seen in vacuum on Ru and Rh, the mean absolute error was 0.10 of a layer (17% of the mean size) in rev-vdW-DF2, 0.14 (23%) in r²SCAN+rVV10, 0.10 (17%) in optB88-vdW and 0.08 (14%) in RPBE. Ours end where one more molecule binds by under 30 kT, partly at assumed temperatures, and Cl's and Br's were 56% and 31% too dense in rev-vdW-DF2, though slow sticking may limit the measured ones. Against 2 measured falls of binding with coverage on Ru, the mean absolute error was 0.18 eV (41% of the mean size) in rev-vdW-DF2, 0.15 (34%) in r²SCAN+rVV10, 0.18 (40%) in optB88-vdW and 0.07 (16%) in RPBE. So rev-vdW-DF2 met our pass mark (20% in the layers, and 0.2 eV and 50% in the falls). No measured case was of a large ligand, or on Mo or a compound.", "For 42 random fragments and faces, a search twice as long from another seed differed by 0.010 eV a copy on average over 216 counts (4% of their mean change with coverage), and 0.24 at worst, where no atom of the slab had moved by over 0.8 Å. Where one had, it was 0.037 eV a copy on average over 69 counts (11% of their mean change with coverage), and 0.23 at worst.", "In 54 random cases with no spin in the narrower cells, VASP's r²SCAN+rVV10 gave the changes in a copy's mean energy with coverage within 0.011 eV of this program's on average (2.4% of their mean size), and 0.05 eV at worst."], "search": "At each count the learned potential PET-MAD began 64 to 112 relaxations, of ordered and random arrangements and of changes to the lowest. Another learned potential also ranked the lowest, with short anneals. DFT relaxed up to 4 of each count, and a lower one may exist.", "reaction": "½ F2(g) → F*", "how_to_read": "A further copy's energy is the mean for those added since the row before. Structures have z from the clean slab's highest atom. Only the last listed copy vibrates, with everything else still, and it needn't be a typical one.", "clean_face_in_rev-vdW-DF2": {"sides_Å": [[11.71, 0.0], [-1.65, 11.59]], "repeats_of_its_smallest_cell": 5, "work_function_eV": 4.95, "highest_atoms_Å": "Si 8.72 1.95 -2.32; Si 6.04 4.27 -2.32; Si 9.74 11.22 -2.32; Si 0.70 8.90 -2.32; Si 3.37 6.58 -2.32; Si 4.95 11.10 -1.83; Si 3.93 1.83 -1.83; Si 7.62 8.78 -1.83; Si 10.29 6.46 -1.83; Si 1.26 4.14 -1.83; Ti 3.24 9.13 -1.30; Ti 0.57 11.44 -1.30; Ti 5.91 6.81 -1.30; Ti 8.58 4.49 -1.31; Ti 11.25 2.17 -1.31; Ti 6.46 2.05 -1.03; Ti 3.79 4.37 -1.03; Ti 7.48 11.32 -1.03; Ti 10.16 9.00 -1.03; Ti 1.12 6.68 -1.03; Si 4.80 0.13 -0.28; Si 2.12 2.45 -0.28; Si 5.81 9.41 -0.28; Si 8.49 7.08 -0.28; Si -0.55 4.76 -0.28; Si 0.87 9.10 0.00; Si 9.91 11.42 0.00; Si 3.55 6.78 0.00; Si 6.22 4.46 0.00; Si 8.89 2.14 0.00"}, "layers": [{"copies": 1, "per_nm²": 0.7, "each_further_copy_eV": {"rev-vdW-DF2": -4.04, "r²SCAN+rVV10": -4.28, "optB88-vdW": -4.08, "RPBE": -3.71, "range": "0.57 eV, 14% of their mean size (0.24 eV without RPBE)", "signs": "agree"}, "in_rev-vdW-DF2": {"copies_by_their_bonds": {"F to 1 Si and 1 Ti": 1}, "bonds_to_the_slab_Å": {"F–Si": "1.72", "F–Ti": "2.27"}, "mean_bader_charge_e": -0.86, "work_function_eV": 4.93, "largest_move_of_a_slab_atom_Å": 0.28, "the_last_copy's_wavenumbers_cm-1": "168 174 489", "structure_Å": "F 2.80 3.23 0.71"}}, {"copies": 3, "per_nm²": 2.2, "each_further_copy_eV": {"rev-vdW-DF2": -4.01, "r²SCAN+rVV10": -4.24, "optB88-vdW": -4.04, "RPBE": -3.68, "range": "0.56 eV, 14% of their mean size (0.23 eV without RPBE)", "signs": "agree"}, "mean_of_all_copies_eV": {"rev-vdW-DF2": -4.02, "r²SCAN+rVV10": -4.25, "optB88-vdW": -4.05, "RPBE": -3.69}, "in_rev-vdW-DF2": {"copies_by_their_bonds": {"F to 1 Si and 1 Ti": 3}, "bonds_to_the_slab_Å": {"F–Si": "1.71 to 1.72", "F–Ti": "2.29 to 2.31"}, "to_the_nearest_other_copy_Å": "3.53", "mean_bader_charge_e": -0.86, "work_function_eV": 4.87, "largest_move_of_a_slab_atom_Å": 0.3, "the_last_copy's_wavenumbers_cm-1": "162 170 491", "structure_Å": "F 0.10 5.51 0.73; F 9.15 7.83 0.72; F 2.77 3.20 0.72"}}, {"copies": 5, "per_nm²": 3.7, "each_further_copy_eV": {"rev-vdW-DF2": -3.98, "r²SCAN+rVV10": -4.19, "optB88-vdW": -4.02, "RPBE": -3.73, "range": "0.46 eV, 12% of their mean size (0.21 eV without RPBE)", "signs": "agree"}, "mean_of_all_copies_eV": {"rev-vdW-DF2": -4.0, "r²SCAN+rVV10": -4.23, "optB88-vdW": -4.04, "RPBE": -3.71}, "in_rev-vdW-DF2": {"copies_by_their_bonds": {"F to 1 Si and 1 Ti": 4, "F to 1 Si": 1}, "bonds_to_the_slab_Å": {"F–Si": "1.64 to 1.72", "F–Ti": "2.27 to 2.35"}, "to_the_nearest_other_copy_Å": "3.51 to 4.15", "mean_bader_charge_e": -0.86, "work_function_eV": 5.11, "largest_move_of_a_slab_atom_Å": 0.32, "the_last_copy_is_bonded": "F to 1 Si and 1 Ti", "the_last_copy's_wavenumbers_cm-1": "171 176 484", "structure_Å": "F 6.44 10.11 0.74; F 0.08 0.14 1.72; F 5.43 0.86 0.73; F 9.10 7.81 0.74; F 2.77 3.19 0.71"}}, {"copies": 10, "per_nm²": 7.4, "mean_of_all_copies_eV": {"rev-vdW-DF2": -3.97, "r²SCAN+rVV10": -4.2, "optB88-vdW": -4.03, "RPBE": -3.71}, "in_rev-vdW-DF2": {"copies_by_their_bonds": {"F to 1 Si": 6, "F to 1 Si and 1 Ti": 4}, "bonds_to_the_slab_Å": {"F–Si": "1.60 to 1.72", "F–Ti": "2.11 to 2.37"}, "to_the_nearest_other_copy_Å": "2.52 to 3.52", "mean_bader_charge_e": -0.86, "work_function_eV": 5.94, "largest_move_of_a_slab_atom_Å": 1.68, "the_last_copy_is_bonded": "F to 1 Si", "the_last_copy's_wavenumbers_cm-1": "108 112 612", "structure_Å": "F 2.76 3.15 0.74; F -0.34 4.82 1.14; F 0.44 7.18 2.56; F 1.40 9.24 1.48; F -0.99 8.60 0.99; F 5.47 0.91 0.71; F 6.42 10.14 0.76; F 8.47 7.19 1.18; F 6.44 4.74 1.72; F 9.15 2.42 1.71"}}, {"copies": 13, "per_nm²": 9.6, "mean_of_all_copies_eV": {"rev-vdW-DF2": -4.02, "r²SCAN+rVV10": -4.25, "optB88-vdW": -4.08, "RPBE": -3.73}, "in_rev-vdW-DF2": {"copies_by_their_bonds": {"F to 1 Si": 6, "F to 1 Si and 1 Ti": 6, "F to 1 Si and 2 Ti": 1}, "bonds_to_the_slab_Å": {"F–Si": "1.60 to 1.80", "F–Ti": "2.18 to 2.37"}, "to_the_nearest_other_copy_Å": "2.43 to 3.50", "mean_bader_charge_e": -0.85, "work_function_eV": 5.92, "largest_move_of_a_slab_atom_Å": 1.67, "the_last_copy_is_bonded": "F to 1 Si", "the_last_copy's_wavenumbers_cm-1": "106 124 605", "structure_Å": "F 4.16 7.85 1.76; F 9.14 2.46 1.70; F 3.42 5.62 0.84; F 5.44 0.82 0.72; F 2.73 3.06 0.75; F 8.77 7.46 1.02; F 0.17 5.59 0.67; F 6.41 10.09 0.73; F 1.89 8.36 0.34; F -0.49 8.61 0.77; F 1.15 10.03 2.10; F 5.53 5.85 2.30; F 0.03 0.13 1.73"}}, {"copies": 15, "per_nm²": 11.1, "mean_of_all_copies_eV": {"rev-vdW-DF2": -4.03, "r²SCAN+rVV10": -4.27, "optB88-vdW": -4.09, "RPBE": -3.72}, "in_rev-vdW-DF2": {"copies_by_their_bonds": {"F to 1 Si and 1 Ti": 7, "F to 1 Si": 5, "F to 1 Si and 2 Ti": 3}, "bonds_to_the_slab_Å": {"F–Si": "1.60 to 1.82", "F–Ti": "2.18 to 2.51"}, "to_the_nearest_other_copy_Å": "2.45 to 3.28", "mean_bader_charge_e": -0.85, "work_function_eV": 5.81, "largest_move_of_a_slab_atom_Å": 1.68, "the_last_copy_is_bonded": "F to 1 Si and 1 Ti", "the_last_copy's_wavenumbers_cm-1": "169 181 475", "structure_Å": "F 5.57 5.87 2.29; F 8.27 1.15 0.52; F 4.16 7.83 1.75; F 9.51 2.82 1.89; F 3.45 5.59 0.85; F 8.93 7.77 0.76; F 6.40 10.05 0.69; F 1.32 10.12 2.05; F 0.39 0.57 1.91; F 1.86 8.35 0.33; F 9.09 10.62 0.49; F -0.48 8.82 0.85; F 5.47 0.84 0.68; F 2.75 3.03 0.78; F 0.13 5.59 0.68"}}, {"copies": 18, "per_nm²": 13.3, "mean_of_all_copies_eV": {"rev-vdW-DF2": -3.96, "r²SCAN+rVV10": -4.21, "optB88-vdW": -4.03, "RPBE": -3.64}, "in_rev-vdW-DF2": {"copies_by_their_bonds": {"F to 1 Si and 1 Ti": 9, "F to 1 Si": 6, "F to 1 Si and 2 Ti": 3}, "bonds_to_the_slab_Å": {"F–Si": "1.60 to 1.85", "F–Ti": "1.98 to 2.51"}, "to_the_nearest_other_copy_Å": "2.28 to 3.13", "mean_bader_charge_e": -0.84, "work_function_eV": 5.95, "largest_move_of_a_slab_atom_Å": 1.17, "the_last_copy_is_bonded": "F to 1 Si", "the_last_copy's_wavenumbers_cm-1": "171 250 670", "structure_Å": "F 2.56 3.11 0.77; F 6.41 10.02 0.74; F 0.07 5.34 0.73; F 5.52 1.01 0.65; F 8.68 7.42 1.04; F 7.30 3.66 0.33; F 0.39 0.58 1.93; F 4.15 7.44 1.84; F 9.83 2.88 1.98; F 2.64 9.52 0.78; F 4.93 4.08 0.76; F 9.00 10.73 0.49; F 1.07 7.82 0.73; F 6.65 5.42 2.02; F 10.81 8.98 0.78; F 2.85 5.83 0.46; F 8.68 1.07 0.74; F 0.78 9.92 2.31"}}, {"copies": 20, "per_nm²": 14.7, "mean_of_all_copies_eV": {"rev-vdW-DF2": -3.93, "r²SCAN+rVV10": -4.17, "optB88-vdW": -4.01, "RPBE": -3.6}, "in_rev-vdW-DF2": {"copies_by_their_bonds": {"F to 1 Si": 10, "F to 1 Si and 1 Ti": 9, "F to 1 Si and 2 Ti": 1}, "bonds_to_the_slab_Å": {"F–Si": "1.59 to 1.80", "F–Ti": "2.08 to 2.47"}, "to_the_nearest_other_copy_Å": "2.35 to 2.72", "mean_bader_charge_e": -0.84, "work_function_eV": 6.51, "largest_move_of_a_slab_atom_Å": 1.55, "the_last_copy_is_bonded": "F to 1 Si and 1 Ti", "the_last_copy's_wavenumbers_cm-1": "128 180 552", "structure_Å": "F 8.60 0.35 2.52; F 8.96 8.41 0.63; F 9.56 2.42 1.46; F 7.18 1.68 0.92; F -0.09 8.57 0.65; F 0.80 10.35 2.21; F 4.89 0.40 1.09; F 4.24 7.22 1.67; F 6.21 5.19 2.13; F 2.79 3.18 0.48; F 7.64 4.07 0.38; F 2.37 9.18 0.66; F -0.07 5.42 0.72; F 5.34 3.51 0.47; F 1.93 6.76 0.90; F 3.02 5.15 2.53; F 8.86 6.12 1.14; F 9.86 11.27 1.75; F 1.44 1.75 1.83; F 6.55 9.91 0.75"}}, {"copies": 25, "per_nm²": 18.4, "mean_of_all_copies_eV": {"rev-vdW-DF2": -3.91, "r²SCAN+rVV10": -4.16, "optB88-vdW": -3.99, "RPBE": -3.56}, "in_rev-vdW-DF2": {"copies_by_their_bonds": {"F to 1 Si": 12, "F to 1 Si and 1 Ti": 8, "F to 1 Si and 2 Ti": 5}, "bonds_to_the_slab_Å": {"F–Si": "1.59 to 1.81", "F–Ti": "2.09 to 2.51"}, "to_the_nearest_other_copy_Å": "2.39 to 2.53", "copies_under_a_slab_atom": 3, "mean_bader_charge_e": -0.84, "work_function_eV": 6.48, "largest_move_of_a_slab_atom_Å": 1.58, "the_last_copy_is_bonded": "F to 1 Si", "the_last_copy's_wavenumbers_cm-1": "209 260 654", "structure_Å": "F 4.45 7.19 2.24; F 8.12 1.31 0.48; F 4.43 1.26 1.88; F 7.80 6.46 0.05; F 6.50 5.27 2.17; F 2.89 6.02 0.62; F 0.94 10.04 1.32; F 9.32 2.94 2.09; F -1.34 11.35 1.63; F 9.63 6.70 1.76; F 0.71 7.61 0.90; F 2.32 1.01 0.57; F 7.17 3.74 0.35; F -0.78 8.80 2.59; F 4.76 3.95 0.86; F 9.58 4.67 0.40; F 0.87 2.40 2.19; F 2.42 3.44 0.57; F 0.28 5.22 0.71; F 7.77 8.35 1.71; F 4.39 10.99 1.57; F 3.13 8.50 0.62; F 6.57 10.24 0.54; F 2.57 11.05 -0.11; F 9.74 0.54 2.13"}}, {"copies": 30, "per_nm²": 22.1, "mean_of_all_copies_eV": {"rev-vdW-DF2": -3.77, "r²SCAN+rVV10": -4.02, "optB88-vdW": -3.87, "RPBE": -3.39}, "in_rev-vdW-DF2": {"copies_by_their_bonds": {"F to 1 Si": 15, "F to 1 Si and 1 Ti": 8, "F to 1 Si and 2 Ti": 5, "F to 2 Si": 2}, "bonds_to_the_slab_Å": {"F–Si": "1.59 to 1.99", "F–Ti": "1.95 to 2.44"}, "to_the_nearest_other_copy_Å": "2.27 to 2.52", "copies_under_a_slab_atom": 5, "mean_bader_charge_e": -0.84, "work_function_eV": 6.82, "largest_move_of_a_slab_atom_Å": 1.63, "the_last_copy_is_bonded": "F to 1 Si and 2 Ti", "the_last_copy's_wavenumbers_cm-1": "231 279 397", "structure_Å": "F 3.82 1.80 1.09; F 8.88 5.68 0.28; F 3.34 10.11 0.33; F 0.74 3.85 1.19; F 7.05 8.95 1.66; F 9.87 -0.44 1.10; F 4.78 3.65 2.70; F 0.62 9.81 2.14; F 8.48 3.31 0.53; F 3.26 7.68 1.97; F 7.01 6.98 0.34; F 1.43 11.36 0.33; F 10.64 4.08 -0.29; F 5.10 8.53 0.08; F 1.46 1.82 0.01; F 8.73 7.13 2.25; F 4.75 0.00 2.27; F -0.99 5.31 1.91; F 5.30 10.57 1.81; F 2.13 2.56 2.45; F 7.04 13.21 2.39; F 2.70 5.32 2.38; F 9.56 9.72 2.67; F 6.32 2.38 1.15; F 0.29 7.42 2.21; F -1.10 11.65 1.45; F 6.62 4.83 1.57; F 1.61 8.41 0.31; F 10.51 1.88 0.63; F 4.46 6.04 0.56"}}], "denser_layers": "With 31 copies PET-MAD's relaxations left no such layer: one of the slab's atoms left its site (32 starts). DFT didn't try that count. So the last row is where the search ended, and a real layer may saturate before or after it.", "unevenness": "In rev-vdW-DF2 these counts lie above patches of a thinner and a denser layer: 10 (0.55 eV a cell), 20 (0.49 eV a cell). Either the copies gather into islands, or the denser layer rebuilds the face, or the cell or the search missed a lower arrangement.", "lower_structures": ["In rev-vdW-DF2, with 30 in the cell, a start in which one of the slab's atoms left its site ended 3.60 eV a cell lower, so that layer is at best metastable."], "whether_the_methods_agree_on_further_copies": {"margin_eV": 0.05, "on_each_member's_sign": {"agree": 3, "disagree": 0}, "on_each_pair's_order": {"agree": 0, "disagree": 0, "too_close_to_tell": 3}}, "doubts": ["Some of these results are doubtful; see the notes after them."], "notes_on_the_results": {"doubts": ["With 10, 13, 15, 18, 20, 25, 30 in the cell, atoms of the slab move by up to 1.7 Å, which the listed structures don't show. So those energies include a lifting of atoms or a rebuilding of the face, which wasn't searched for itself. They can lie several eV a cell above the lowest, so no further copy's energy is listed between such a row and the next."]}, "run_times": ["a search for a fragment's layers with the learned potential PET-MAD (122 atoms): 7,643 s on 16 vCPUs (Intel Xeon).", "anneals by molecular dynamics, and relaxations with a learned potential, and not DFT, 10 runs (91 to 120 atoms): 80 to 103 s each on one shared H100.", "relaxations with a learned potential, and not DFT, 10 runs (91 to 120 atoms): 1 to 3 s each on one shared H100.", "rev-vdW-DF2 relaxation of a slab in our DFT code, 38 runs (90 to 120 atoms): 41 to 426 s each on 16 vCPUs (AMD EPYC, Intel Xeon).", "rev-vdW-DF2 single point on a slab in our DFT code, with a search for lower electronic states, 12 runs (90 to 120 atoms): 31 to 1,000 s each on 16 vCPUs (AMD EPYC, Intel Xeon).", "r²SCAN+rVV10 single point on a slab in our DFT code, with a search for lower electronic states, 11 runs (90 to 120 atoms): 119 to 813 s each on 16 vCPUs (AMD EPYC, Intel Xeon).", "optB88-vdW single point on a slab in our DFT code, with a search for lower electronic states, 11 runs (90 to 120 atoms): 33 to 129 s each on 16 vCPUs (AMD EPYC, Intel Xeon).", "RPBE single point on a slab in our DFT code, with a search for lower electronic states, 11 runs (90 to 120 atoms): 31 to 107 s each on 16 vCPUs (AMD EPYC, Intel Xeon).", "rev-vdW-DF2 force constants of an adsorbate by finite differences in our DFT code, 10 runs (91 to 120 atoms): 78 to 268 s each on 16 vCPUs (AMD EPYC, Intel Xeon)."]}